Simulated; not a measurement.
{"formula": "MoCuAl2", "space_group": "P4/mmm", "property": "magnetic moments under pressure", "method": {"name": "r²SCAN, from cells of slightly less and more volume with the shape and atoms relaxed, at 0 K", "program": "dft", "known_error": "In our tests of r²SCAN on three strongly magnetic metals, the net moment's fall with pressure was within 12% of the measured one in two of them, but three times too small in YFe₂, and in 29 crystals whose d ln m/d ln V was 1 or more, another meta-GGA found no magnetic order in half, and typically differed by a factor of two in the rest."}, "notes": ["The remaining notes are on the crystal's structure and ground state.", "r²SCAN can give a metal moments that are too large, or that the real one lacks, and can choose the wrong order."], "structure": {"cell": {"a": 4.002, "c": 3.486}, "sites": [["Mo", "1a", 0, 0, 0], ["Cu", "1c", 0.5, 0.5, 0], ["Al", "2e", 0, 0.5, 0.5]], "relaxed_in": "r²SCAN", "starting_structure": "a calculated one from the Alexandria database"}, "values": {"log_moment_slope_with_log_volume": 1.64, "hydrostatic_bulk_modulus_GPa": 161}, "ground_state": {"method": "r²SCAN", "program": "dft", "energy_above_hull_meV_per_atom": 54, "magnetic_order": "antiferromagnetic"}, "notes_on_the_results": {"notes": ["With 2% less and more volume (steps of 0.02 in ln V), and the shape and atoms relaxed, in the same magnetic order, the pressure changes by +3.34 and −3.08 GPa, which is a bulk modulus of 161 GPa. Each 1% of volume changes a by 0.35% and c by 0.30%.", "The integral of the spin density's size, which is 0.18 μB per atom, changes by −3.35% when squeezed and by +3.19% when stretched, so d ln m/d ln V is 1.64."]}, "run_times": {"this_property": ["r²SCAN relaxation in a fixed cell, 5 runs (16 atoms, 392 k-points, spin-polarised): from 11 s (2 steps) to 38 s (3 steps) on 16 vCPUs, summing to 1.7 min."]}}